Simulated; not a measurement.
{"formula": "DyY3N4", "space_group": "Pm-3m", "property": "band gap", "method": {"name": "HSE06, without phonons or spin–orbit coupling", "program": "our DFT code", "known_error": "In our tests on six semiconductors with 4f electrons in the core, HSE06's gap was narrower than the measured one, mostly an edge of absorption, by 0.35 eV on average and by up to 0.6."}, "notes": ["Real 4f levels can lie within the gap, and absorb light below it.", "The remaining notes are on the crystal's structure and ground state.", "Dy is calculated as trivalent, with its 4f electrons held in the core, so their moment and levels are left out. Its PAW file is pslibrary's, regenerated with an added f projector that was set by agreement with VASP."], "values": {"band_gap_eV": 1.03, "gap_type": "direct", "valence_top_at": "Γ", "conduction_bottom_at": "Γ", "least_direct_gap_eV": 1.03}, "structure": {"cell": {"a": 4.894}, "sites": [["Dy", "1a", 0, 0, 0], ["Y", "3c", 0, 0.5, 0.5], ["N", "1b", 0.5, 0.5, 0.5], ["N", "3d", 0.5, 0, 0]], "relaxed_in": "r²SCAN", "starting_structure": "a calculated one from the Alexandria database"}, "ground_state": {"method": "r²SCAN", "program": "our DFT code", "energy_above_hull_meV_per_atom": 0, "band_gap_eV": 0.53, "magnetic_order_without_4f_moments": "none"}, "run_times": {"this_property": ["Our DFT code, HSE06 single point (8 atoms, 128 k-points): 18 s on 16 vCPUs (Intel Xeon)."]}}